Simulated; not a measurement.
{"formula": "La3CuSiS7", "space_group": "P6_3", "property": "lattice thermal conductivity", "of": {"temperature_K": 600}, "method": {"name": "the phonons' Boltzmann equation with three-phonon, four-phonon and isotope scattering, and wave-like tunnelling between branches, on forces from r²SCAN", "program": "The DFT code, phono3py 4.13 and FourPhonon 1.3, with our own scripts for the force constants", "known_error": "In our test of r²SCAN near 300 K on 44 crystals that are bonded in three dimensions, it lay typically 13% above single crystals' measured values and 50% above polycrystals', and one in ten was off by a factor of 2."}, "notes": ["The crystal is taken as perfectly ordered, and any mixing of its elements on one kind of site, as in a solid solution, would usually lower the conductivity, and greatly if their masses differ widely.", "The conductivity is a mean over directions, for the perfect lattice as it is at 0 K, whether or not that survives to this temperature.", "The force constants were fitted to the forces in 58 randomly displaced supercells, with Born charges found by perturbation theory with r²SCAN.", "The strongest bonds set the cubic forces' share, which says little of a loosely held atom.", "The carriers' medians are weighted by the heat that each mode carries, and that of the free path needn't be the product of the other two. These medians follow whichever modes still carry the heat, so more scattering can raise them.", "Branches are counted from the lowest at each wavevector.", "The phonons' mesh has 275 wavevectors, and a listed mode's share of the heat is that of all its equivalent wavevectors together. The modes nearest Γ also stand for the longer waves that the mesh misses, so their shares, and those of the lowest frequencies, depend on the mesh.", "Tunnelling between branches is in the conductivity, and is left out of the shares of the heat and of the medians.", "The grains' walls are taken to scatter every phonon. The values by axis within one grain have the bulk crystal's tunnelling.", "An element's sites are numbered in the order in which the structure lists them.", "Wavevectors q are in the reciprocal axes of the conventional cell.", "The remaining notes are on the crystal's structure and ground state.", "r²SCAN puts Cu's and Ag's filled d levels too high, so such a compound's gap is typically 0.6 to 1.1 eV too narrow, and can close."], "values": {"conductivity_W_per_m_K": 1.4, "conductivity_by_axis_W_per_m_K": {"a": 1.2, "b": 1.2, "c": 1.7}, "isotopically_pure_conductivity_W_per_m_K": 1.4, "conductivity_in_100_nm_grains_W_per_m_K": 1.1, "conductivity_by_axis_within_one_100_nm_grain_W_per_m_K": {"a": 0.93, "b": 0.93, "c": 1.3}, "frequency_below_which_heat_is_carried_in_100_nm_grains_cm-1": {"50%": 44, "90%": 114}, "percent_of_heat_by_the_lowest_three_branches_in_100_nm_grains": 74, "lattice_thermal_diffusivity_mm2_per_s": 0.77, "isochoric_heat_capacity_MJ_per_m3_K": 1.78, "heat_carriers": {"median_free_path_nm": 24, "median_speed_km_per_s": 2.5, "median_lifetime_ps": 8.7, "percent_of_heat_capacity_that_carries_half_the_heat": 0.44}, "frequency_below_which_heat_is_carried_cm-1": {"50%": 40, "90%": 99}, "percent_of_heat_by_frequency_cm-1": {"0 to 20": 5, "20 to 40": 45, "40 to 60": 28, "60 to 80": 10, "80 to 100": 2, "100 to 120": 3, "120 to 140": 2, "140 to 160": 1, "over 160": 4}, "percent_of_heat_by_branch": {"1": 27, "2": 29, "3": 25, "4": 3, "5": 2, "6": 2, "7 to 72": 13}, "modes_that_carry_the_most_heat": [{"branch": 3, "at": "q = (1/5, 0, 1/11)", "equivalent_wavevectors": 12, "frequency_cm-1": 44, "speed_km_per_s": 4.4, "lifetime_ps": 9.1, "percent_of_heat": 8.1}, {"branch": 3, "at": "q = (1/5, 0, 0)", "equivalent_wavevectors": 6, "frequency_cm-1": 37, "speed_km_per_s": 4.6, "lifetime_ps": 12, "percent_of_heat": 7.5}, {"branch": 2, "at": "q = (1/5, 0, 1/11)", "equivalent_wavevectors": 12, "frequency_cm-1": 25, "speed_km_per_s": 2.6, "lifetime_ps": 18, "percent_of_heat": 5.9}, {"branch": 2, "at": "q = (1/5, 0, 0)", "equivalent_wavevectors": 6, "frequency_cm-1": 21, "speed_km_per_s": 2.7, "lifetime_ps": 27, "percent_of_heat": 5.6}, {"branch": 1, "at": "q = (1/5, 0, 0)", "equivalent_wavevectors": 6, "frequency_cm-1": 21, "speed_km_per_s": 2.7, "lifetime_ps": 25, "percent_of_heat": 5.5}, {"branch": 1, "at": "q = (1/5, 0, 1/11)", "equivalent_wavevectors": 12, "frequency_cm-1": 24, "speed_km_per_s": 2.6, "lifetime_ps": 16, "percent_of_heat": 5.0}, {"branch": 3, "at": "q = (0, 0, 1/11)", "equivalent_wavevectors": 2, "frequency_cm-1": 25, "speed_km_per_s": 4.6, "lifetime_ps": 27, "percent_of_heat": 3.9}, {"branch": 2, "at": "q = (0, 0, 1/11)", "equivalent_wavevectors": 2, "frequency_cm-1": 14, "speed_km_per_s": 2.7, "lifetime_ps": 50, "percent_of_heat": 2.4}], "heat_capacity_weighted_anharmonic_linewidth_percent_of_frequency": 3.6, "that_linewidth_without_four_phonon_scattering_percent": 2.3, "cubic_forces_at_classical_thermal_displacements_percent_of_harmonic": 25, "four_phonon_percent_of_heat_carrying_phonons_scattering": 8, "tunnelling_percent_of_conductivity": 16}, "structure": {"cell": {"a": 10.358, "c": 5.851}, "sites": [["La", "6c", 0.1233, 0.3568, 0], ["Cu", "2a", 0, 0, 0.0223], ["Si", "2b", "1/3", "2/3", 0.4138], ["S", "2b", "1/3", "2/3", 0.7732], ["S", "6c", 0.0843, 0.2466, 0.5135], ["S", "6c", 0.1161, 0.5899, 0.2752]], "relaxed_in": "r²SCAN", "starting_structure": "a calculated one from the Materials Project"}, "ground_state": {"method": "r²SCAN", "program": "dft", "energy_above_hull_meV_per_atom": 0, "magnetic_order": "none"}, "notes_on_the_results": {"notes": ["The conductivity would be 8% higher without four-phonon scattering, and unchanged in the relaxation-time approximation.", "Our own correction for the longest sound waves, which phono3py's mesh samples poorly, gives 15% of the conductivity.", "Tunnelling isn't calculated again for the mean values without four-phonon scattering, with one isotope of each element and in grains, but is held at 0.22 W/(m K).", "By the fitted force constants, the lowest optical mode at Γ is 54 cm⁻¹, moving the atoms mostly perpendicular to c, with 82% of its kinetic energy on La and 14% on S (10% on S2); and the lowest mode of the waves that double the cell, at M, is 43 cm⁻¹, moving the atoms mostly perpendicular to c, with 63% of its kinetic energy on La, 24% on S (14% on S2) and 11% on Cu.", "A separate calculation of its harmonic spectrum, by frozen waves, found no imaginary mode at its own wavevectors."]}, "run_times": {"this_property": ["Drawing of randomly displaced supercells: 2 s on 4 vCPUs (AMD EPYC).", "r²SCAN single point, 62 runs: from 14 s (72 atoms, 3 k-points) to 1.9 min (120 atoms, 9 k-points) on 16 vCPUs (AMD EPYC), summing to 33 min.", "r²SCAN DFPT permittivity and Born charges with their ground state (24 atoms, 45 k-points, further k-points of its own for the field's response): 49 s on 16 vCPUs (AMD EPYC).", "phono3py and FourPhonon, phonon Boltzmann transport with three-phonon scattering and randomly sampled four-phonon processes, after a fit of force constants to given forces (24 atoms, 275 three-phonon q-points): 3.0 min on 16 vCPUs (Intel Xeon).", "Together these used 9.9 vCPU-hours."]}}